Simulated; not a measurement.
{"formula": "Cu3Au", "space_group": "Pm-3m", "property": "Raman spectrum", "method": {"name": "harmonic modes at Γ, from force constants by perturbation theory in r²SCAN", "program": "The DFT code, with our own scripts for the modes and their symmetries", "known_error": "In our tests on 8 metals, half of 23 measured Raman lines were met within 2.1%, but three were 13 to 15% off."}, "notes": ["The k-points can move a metal's low modes far: in our tests a denser mesh raised one by half in one metal, and made a large imaginary one real in another.", "The values leave out spin–orbit coupling."], "values": {"lines_allowed_by_symmetry": 0, "strongest_line_cm-1": null, "strongest_line_percent_of_area": null, "strongest_line_efficiency_1e-9_per_cm_per_sr": 0, "total_efficiency_1e-9_per_cm_per_sr": 0, "lines": [], "optical_modes_by_where_symmetry_allows_them": {"infrared": "2T1u", "neither Raman nor infrared": "T2u"}}, "structure": {"cell": {"a": 3.734}, "sites": [["Cu", "3c", 0, 0.5, 0.5], ["Au", "1a", 0, 0, 0]], "relaxed_in": "r²SCAN", "starting_structure": "a measured one from the Crystallography Open Database"}, "ground_state": {"method": "r²SCAN", "program": "dft", "energy_above_hull_meV_per_atom": 0, "magnetic_order": "none"}, "notes_on_the_results": {"notes": ["There is no first-order Raman line. Weaker scattering by pairs of phonons isn't calculated.", "A separate calculation of its harmonic spectrum, by frozen waves, found no imaginary mode at its own wavevectors."]}, "run_times": {"this_property": ["r²SCAN DFPT Γ-point phonons with their ground state (4 atoms, 4,000 k-points): 96 s on 16 vCPUs (AMD EPYC)."]}}